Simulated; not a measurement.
{"series": "the passivants of one N vacancy (at N104, a vacancy of N) in a stack of Si₃N₄ on the polar faces of Al₀.₂₅Ga₀.₇₅N, by the passivant", "what_changes": "the passivant", "about": "These values are gathered from the members' own records, and the series may have further members that aren't given here. A pair of members is compared in the methods that have both. The methods disagree on it if two put it in opposite orders, each by more than any stated margin, and it's otherwise too close to tell if one is within that margin. Signs are counted likewise. A percentage is null where the mean size is within the margin. Agreement between methods doesn't show that they're right.", "quantities": [{"quantity": "the binding energy against the free atoms or radicals, in eV, with the Fermi level at mid-gap in Al₀.₂₅Ga₀.₇₅N", "methods_and_checks": ["Plane-wave PAW DFT, with waves that fade out about a cutoff of 510 eV and end at 561, the one k-point (¼, ¼, ¼) and 0.01 eV of Gaussian smearing. The meta-GGA r²SCAN and the screened hybrid HSE06 each relaxed all the atoms, at a fixed lattice. The learned potential PET-MAD proposed the forms. Each defect is in its lowest held charge, and a group such as OH is whole unless a note says otherwise. A layer's band edges are calculated apart, in the same functional on a k-mesh, and lined up by the potential at its inner atoms. They are the bulk material's, and lack a thin layer's confinement, though a monolayer's are those of the lone sheet. A crystal's have r²SCAN's shift from spin–orbit coupling, which nothing else has, and a glass's lie in the tails of its bands. Against 10 measured activation energies of H₂'s reaction with dangling bonds and of the H's loss, with zero-point terms, HSE06 was 0.35 eV off on average (16% of their size). That missed our marks, but beat predicting no change between like cases. The others' mean misses were: HISS 0.36 eV (17%), r²SCAN 0.39 eV (18%). At the Si and Ge of a channel, its barriers counted from H₂ in the gas were on average 0.33 eV too low (21%), and its energies to free an H atom 0.48 eV too high (18%). Some of the measured barriers count from H₂ dissolved in the oxide, which could move that first error by 0.1 eV (6%) either way. Those are all in Si, SiGe, SiC or SiO₂, and no other material's, passivant's or step's energy was checked. r²SCAN's anharmonic X–H stretches were on average 2.6% from 12 measured ones, some of them on free surfaces. That failed our check, as it did no better between like cases than predicting no change. Against 10 measured levels of dangling bonds at Si and SiC under SiO₂, HSE06 was 0.58 eV off on average (28% of the gap). That failed our check, as it did no better between like cases than predicting no change. On Si its +1/0 levels were on average 0.31 eV too low (28%), and its 0/−1 levels 0.13 eV too high (12%). On SiC those of a C adatom over a second-layer C, which may not be the measured centre, were 2.01 eV too high (62%). On the hollow site, which was tried afterwards, its +1/0 level was 0.43 eV too low (13%), and its 0/−1 level 0.92 eV too high (28%). Against 46 measured levels of main-group defects in bulk crystals, placed in the middle of such stacks' channels, HSE06 gave a value for 43, and was 0.13 eV off on average (7% of the gap). That missed our marks, but beat predicting no change between like cases. Against 24 measured levels of transition metals placed likewise, HSE06 was 0.18 eV off on average (13% of the gap). That passed our check. Against 9 measured levels in insulators, which are less surely assigned, HSE06 gave a value for 7, and was 0.54 eV off on average (8% of the insulator's calculated gap), mostly too low. That missed our marks, but beat predicting no change between like cases. Against 36 measured valence offsets at insulators, HSE06 was 0.73 eV off on average (36% of their size), mostly too low. That missed our marks, but beat predicting no change between like cases. HSE06's isotropic hyperfine couplings were a median of 22% from 9 measured ones. That missed our marks, but beat predicting no change between like cases. For Si₃N₄ on the polar faces of Al₀.₂₅Ga₀.₇₅N, the HSE06 barrier for holes from Al₀.₂₅Ga₀.₇₅N into amorphous Si₃N₄, at its (0001) face, is 0.83 eV (19% of the latter layer's calculated gap) under one laboratory's measurement. For Si₃N₄ on the polar faces of Al₀.₂₅Ga₀.₇₅N, the HSE06 barrier for electrons from Al₀.₂₅Ga₀.₇₅N into amorphous Si₃N₄, at its (0001) face, is 0.70 eV (94%) over one laboratory's measurement. At the nitride's K centre (a dangling bond on Si with three N behind it), HSE06 had the neutral's spin on that Si, as measured, at 6 of 6 sites, and the measured negative U at 2 of 6 sites (with no value at 1). The mean of its two levels was 1.22 eV too low (27% of the gap). This is no independent check. "]}, {"quantity": "the energy that passivation takes up, in eV, with atoms exchanged with their elements and the Fermi level at mid-gap in Al₀.₂₅Ga₀.₇₅N", "methods_and_checks": ["Plane-wave PAW DFT, with waves that fade out about a cutoff of 510 eV and end at 561, the one k-point (¼, ¼, ¼) and 0.01 eV of Gaussian smearing. The meta-GGA r²SCAN and the screened hybrid HSE06 each relaxed all the atoms, at a fixed lattice. The learned potential PET-MAD proposed the forms. Each defect is in its lowest held charge, and a group such as OH is whole unless a note says otherwise. A layer's band edges are calculated apart, in the same functional on a k-mesh, and lined up by the potential at its inner atoms. They are the bulk material's, and lack a thin layer's confinement, though a monolayer's are those of the lone sheet. A crystal's have r²SCAN's shift from spin–orbit coupling, which nothing else has, and a glass's lie in the tails of its bands. Against 10 measured activation energies of H₂'s reaction with dangling bonds and of the H's loss, with zero-point terms, HSE06 was 0.35 eV off on average (16% of their size). That missed our marks, but beat predicting no change between like cases. The others' mean misses were: HISS 0.36 eV (17%), r²SCAN 0.39 eV (18%). At the Si and Ge of a channel, its barriers counted from H₂ in the gas were on average 0.33 eV too low (21%), and its energies to free an H atom 0.48 eV too high (18%). Some of the measured barriers count from H₂ dissolved in the oxide, which could move that first error by 0.1 eV (6%) either way. Those are all in Si, SiGe, SiC or SiO₂, and no other material's, passivant's or step's energy was checked. r²SCAN's anharmonic X–H stretches were on average 2.6% from 12 measured ones, some of them on free surfaces. That failed our check, as it did no better between like cases than predicting no change. Against 10 measured levels of dangling bonds at Si and SiC under SiO₂, HSE06 was 0.58 eV off on average (28% of the gap). That failed our check, as it did no better between like cases than predicting no change. On Si its +1/0 levels were on average 0.31 eV too low (28%), and its 0/−1 levels 0.13 eV too high (12%). On SiC those of a C adatom over a second-layer C, which may not be the measured centre, were 2.01 eV too high (62%). On the hollow site, which was tried afterwards, its +1/0 level was 0.43 eV too low (13%), and its 0/−1 level 0.92 eV too high (28%). Against 46 measured levels of main-group defects in bulk crystals, placed in the middle of such stacks' channels, HSE06 gave a value for 43, and was 0.13 eV off on average (7% of the gap). That missed our marks, but beat predicting no change between like cases. Against 24 measured levels of transition metals placed likewise, HSE06 was 0.18 eV off on average (13% of the gap). That passed our check. Against 9 measured levels in insulators, which are less surely assigned, HSE06 gave a value for 7, and was 0.54 eV off on average (8% of the insulator's calculated gap), mostly too low. That missed our marks, but beat predicting no change between like cases. Against 36 measured valence offsets at insulators, HSE06 was 0.73 eV off on average (36% of their size), mostly too low. That missed our marks, but beat predicting no change between like cases. HSE06's isotropic hyperfine couplings were a median of 22% from 9 measured ones. That missed our marks, but beat predicting no change between like cases. For Si₃N₄ on the polar faces of Al₀.₂₅Ga₀.₇₅N, the HSE06 barrier for holes from Al₀.₂₅Ga₀.₇₅N into amorphous Si₃N₄, at its (0001) face, is 0.83 eV (19% of the latter layer's calculated gap) under one laboratory's measurement. For Si₃N₄ on the polar faces of Al₀.₂₅Ga₀.₇₅N, the HSE06 barrier for electrons from Al₀.₂₅Ga₀.₇₅N into amorphous Si₃N₄, at its (0001) face, is 0.70 eV (94%) over one laboratory's measurement. At the nitride's K centre (a dangling bond on Si with three N behind it), HSE06 had the neutral's spin on that Si, as measured, at 6 of 6 sites, and the measured negative U at 2 of 6 sites (with no value at 1). The mean of its two levels was 1.22 eV too low (27% of the gap). This is no independent check. "]}, {"quantity": "the level +2/+1 with the passivant, in eV over the valence edge of Al₀.₂₅Ga₀.₇₅N", "methods_and_checks": ["Plane-wave PAW DFT, with waves that fade out about a cutoff of 510 eV and end at 561, the one k-point (¼, ¼, ¼) and 0.01 eV of Gaussian smearing. The meta-GGA r²SCAN and the screened hybrid HSE06 each relaxed all the atoms, at a fixed lattice. The learned potential PET-MAD proposed the forms. Each defect is in its lowest held charge, and a group such as OH is whole unless a note says otherwise. A layer's band edges are calculated apart, in the same functional on a k-mesh, and lined up by the potential at its inner atoms. They are the bulk material's, and lack a thin layer's confinement, though a monolayer's are those of the lone sheet. A crystal's have r²SCAN's shift from spin–orbit coupling, which nothing else has, and a glass's lie in the tails of its bands. Against 10 measured activation energies of H₂'s reaction with dangling bonds and of the H's loss, with zero-point terms, HSE06 was 0.35 eV off on average (16% of their size). That missed our marks, but beat predicting no change between like cases. The others' mean misses were: HISS 0.36 eV (17%), r²SCAN 0.39 eV (18%). At the Si and Ge of a channel, its barriers counted from H₂ in the gas were on average 0.33 eV too low (21%), and its energies to free an H atom 0.48 eV too high (18%). Some of the measured barriers count from H₂ dissolved in the oxide, which could move that first error by 0.1 eV (6%) either way. Those are all in Si, SiGe, SiC or SiO₂, and no other material's, passivant's or step's energy was checked. r²SCAN's anharmonic X–H stretches were on average 2.6% from 12 measured ones, some of them on free surfaces. That failed our check, as it did no better between like cases than predicting no change. Against 10 measured levels of dangling bonds at Si and SiC under SiO₂, HSE06 was 0.58 eV off on average (28% of the gap). That failed our check, as it did no better between like cases than predicting no change. On Si its +1/0 levels were on average 0.31 eV too low (28%), and its 0/−1 levels 0.13 eV too high (12%). On SiC those of a C adatom over a second-layer C, which may not be the measured centre, were 2.01 eV too high (62%). On the hollow site, which was tried afterwards, its +1/0 level was 0.43 eV too low (13%), and its 0/−1 level 0.92 eV too high (28%). Against 46 measured levels of main-group defects in bulk crystals, placed in the middle of such stacks' channels, HSE06 gave a value for 43, and was 0.13 eV off on average (7% of the gap). That missed our marks, but beat predicting no change between like cases. Against 24 measured levels of transition metals placed likewise, HSE06 was 0.18 eV off on average (13% of the gap). That passed our check. Against 9 measured levels in insulators, which are less surely assigned, HSE06 gave a value for 7, and was 0.54 eV off on average (8% of the insulator's calculated gap), mostly too low. That missed our marks, but beat predicting no change between like cases. Against 36 measured valence offsets at insulators, HSE06 was 0.73 eV off on average (36% of their size), mostly too low. That missed our marks, but beat predicting no change between like cases. HSE06's isotropic hyperfine couplings were a median of 22% from 9 measured ones. That missed our marks, but beat predicting no change between like cases. For Si₃N₄ on the polar faces of Al₀.₂₅Ga₀.₇₅N, the HSE06 barrier for holes from Al₀.₂₅Ga₀.₇₅N into amorphous Si₃N₄, at its (0001) face, is 0.83 eV (19% of the latter layer's calculated gap) under one laboratory's measurement. For Si₃N₄ on the polar faces of Al₀.₂₅Ga₀.₇₅N, the HSE06 barrier for electrons from Al₀.₂₅Ga₀.₇₅N into amorphous Si₃N₄, at its (0001) face, is 0.70 eV (94%) over one laboratory's measurement. At the nitride's K centre (a dangling bond on Si with three N behind it), HSE06 had the neutral's spin on that Si, as measured, at 6 of 6 sites, and the measured negative U at 2 of 6 sites (with no value at 1). The mean of its two levels was 1.22 eV too low (27% of the gap). This is no independent check. "]}, {"quantity": "the level +1/0 with the passivant, in eV over the valence edge of Al₀.₂₅Ga₀.₇₅N", "methods_and_checks": ["Plane-wave PAW DFT, with waves that fade out about a cutoff of 510 eV and end at 561, the one k-point (¼, ¼, ¼) and 0.01 eV of Gaussian smearing. The meta-GGA r²SCAN and the screened hybrid HSE06 each relaxed all the atoms, at a fixed lattice. The learned potential PET-MAD proposed the forms. Each defect is in its lowest held charge, and a group such as OH is whole unless a note says otherwise. A layer's band edges are calculated apart, in the same functional on a k-mesh, and lined up by the potential at its inner atoms. They are the bulk material's, and lack a thin layer's confinement, though a monolayer's are those of the lone sheet. A crystal's have r²SCAN's shift from spin–orbit coupling, which nothing else has, and a glass's lie in the tails of its bands. Against 10 measured activation energies of H₂'s reaction with dangling bonds and of the H's loss, with zero-point terms, HSE06 was 0.35 eV off on average (16% of their size). That missed our marks, but beat predicting no change between like cases. The others' mean misses were: HISS 0.36 eV (17%), r²SCAN 0.39 eV (18%). At the Si and Ge of a channel, its barriers counted from H₂ in the gas were on average 0.33 eV too low (21%), and its energies to free an H atom 0.48 eV too high (18%). Some of the measured barriers count from H₂ dissolved in the oxide, which could move that first error by 0.1 eV (6%) either way. Those are all in Si, SiGe, SiC or SiO₂, and no other material's, passivant's or step's energy was checked. r²SCAN's anharmonic X–H stretches were on average 2.6% from 12 measured ones, some of them on free surfaces. That failed our check, as it did no better between like cases than predicting no change. Against 10 measured levels of dangling bonds at Si and SiC under SiO₂, HSE06 was 0.58 eV off on average (28% of the gap). That failed our check, as it did no better between like cases than predicting no change. On Si its +1/0 levels were on average 0.31 eV too low (28%), and its 0/−1 levels 0.13 eV too high (12%). On SiC those of a C adatom over a second-layer C, which may not be the measured centre, were 2.01 eV too high (62%). On the hollow site, which was tried afterwards, its +1/0 level was 0.43 eV too low (13%), and its 0/−1 level 0.92 eV too high (28%). Against 46 measured levels of main-group defects in bulk crystals, placed in the middle of such stacks' channels, HSE06 gave a value for 43, and was 0.13 eV off on average (7% of the gap). That missed our marks, but beat predicting no change between like cases. Against 24 measured levels of transition metals placed likewise, HSE06 was 0.18 eV off on average (13% of the gap). That passed our check. Against 9 measured levels in insulators, which are less surely assigned, HSE06 gave a value for 7, and was 0.54 eV off on average (8% of the insulator's calculated gap), mostly too low. That missed our marks, but beat predicting no change between like cases. Against 36 measured valence offsets at insulators, HSE06 was 0.73 eV off on average (36% of their size), mostly too low. That missed our marks, but beat predicting no change between like cases. HSE06's isotropic hyperfine couplings were a median of 22% from 9 measured ones. That missed our marks, but beat predicting no change between like cases. For Si₃N₄ on the polar faces of Al₀.₂₅Ga₀.₇₅N, the HSE06 barrier for holes from Al₀.₂₅Ga₀.₇₅N into amorphous Si₃N₄, at its (0001) face, is 0.83 eV (19% of the latter layer's calculated gap) under one laboratory's measurement. For Si₃N₄ on the polar faces of Al₀.₂₅Ga₀.₇₅N, the HSE06 barrier for electrons from Al₀.₂₅Ga₀.₇₅N into amorphous Si₃N₄, at its (0001) face, is 0.70 eV (94%) over one laboratory's measurement. At the nitride's K centre (a dangling bond on Si with three N behind it), HSE06 had the neutral's spin on that Si, as measured, at 6 of 6 sites, and the measured negative U at 2 of 6 sites (with no value at 1). The mean of its two levels was 1.22 eV too low (27% of the gap). This is no independent check. "]}, {"quantity": "the level +1/−1 with the passivant, in eV over the valence edge of Al₀.₂₅Ga₀.₇₅N", "methods_and_checks": ["Plane-wave PAW DFT, with waves that fade out about a cutoff of 510 eV and end at 561, the one k-point (¼, ¼, ¼) and 0.01 eV of Gaussian smearing. The meta-GGA r²SCAN and the screened hybrid HSE06 each relaxed all the atoms, at a fixed lattice. The learned potential PET-MAD proposed the forms. Each defect is in its lowest held charge, and a group such as OH is whole unless a note says otherwise. A layer's band edges are calculated apart, in the same functional on a k-mesh, and lined up by the potential at its inner atoms. They are the bulk material's, and lack a thin layer's confinement, though a monolayer's are those of the lone sheet. A crystal's have r²SCAN's shift from spin–orbit coupling, which nothing else has, and a glass's lie in the tails of its bands. Against 10 measured activation energies of H₂'s reaction with dangling bonds and of the H's loss, with zero-point terms, HSE06 was 0.35 eV off on average (16% of their size). That missed our marks, but beat predicting no change between like cases. The others' mean misses were: HISS 0.36 eV (17%), r²SCAN 0.39 eV (18%). At the Si and Ge of a channel, its barriers counted from H₂ in the gas were on average 0.33 eV too low (21%), and its energies to free an H atom 0.48 eV too high (18%). Some of the measured barriers count from H₂ dissolved in the oxide, which could move that first error by 0.1 eV (6%) either way. Those are all in Si, SiGe, SiC or SiO₂, and no other material's, passivant's or step's energy was checked. r²SCAN's anharmonic X–H stretches were on average 2.6% from 12 measured ones, some of them on free surfaces. That failed our check, as it did no better between like cases than predicting no change. Against 10 measured levels of dangling bonds at Si and SiC under SiO₂, HSE06 was 0.58 eV off on average (28% of the gap). That failed our check, as it did no better between like cases than predicting no change. On Si its +1/0 levels were on average 0.31 eV too low (28%), and its 0/−1 levels 0.13 eV too high (12%). On SiC those of a C adatom over a second-layer C, which may not be the measured centre, were 2.01 eV too high (62%). On the hollow site, which was tried afterwards, its +1/0 level was 0.43 eV too low (13%), and its 0/−1 level 0.92 eV too high (28%). Against 46 measured levels of main-group defects in bulk crystals, placed in the middle of such stacks' channels, HSE06 gave a value for 43, and was 0.13 eV off on average (7% of the gap). That missed our marks, but beat predicting no change between like cases. Against 24 measured levels of transition metals placed likewise, HSE06 was 0.18 eV off on average (13% of the gap). That passed our check. Against 9 measured levels in insulators, which are less surely assigned, HSE06 gave a value for 7, and was 0.54 eV off on average (8% of the insulator's calculated gap), mostly too low. That missed our marks, but beat predicting no change between like cases. Against 36 measured valence offsets at insulators, HSE06 was 0.73 eV off on average (36% of their size), mostly too low. That missed our marks, but beat predicting no change between like cases. HSE06's isotropic hyperfine couplings were a median of 22% from 9 measured ones. That missed our marks, but beat predicting no change between like cases. For Si₃N₄ on the polar faces of Al₀.₂₅Ga₀.₇₅N, the HSE06 barrier for holes from Al₀.₂₅Ga₀.₇₅N into amorphous Si₃N₄, at its (0001) face, is 0.83 eV (19% of the latter layer's calculated gap) under one laboratory's measurement. For Si₃N₄ on the polar faces of Al₀.₂₅Ga₀.₇₅N, the HSE06 barrier for electrons from Al₀.₂₅Ga₀.₇₅N into amorphous Si₃N₄, at its (0001) face, is 0.70 eV (94%) over one laboratory's measurement. At the nitride's K centre (a dangling bond on Si with three N behind it), HSE06 had the neutral's spin on that Si, as measured, at 6 of 6 sites, and the measured negative U at 2 of 6 sites (with no value at 1). The mean of its two levels was 1.22 eV too low (27% of the gap). This is no independent check. "]}, {"quantity": "the level 0/−1 with the passivant, in eV over the valence edge of Al₀.₂₅Ga₀.₇₅N", "methods_and_checks": ["Plane-wave PAW DFT, with waves that fade out about a cutoff of 510 eV and end at 561, the one k-point (¼, ¼, ¼) and 0.01 eV of Gaussian smearing. The meta-GGA r²SCAN and the screened hybrid HSE06 each relaxed all the atoms, at a fixed lattice. The learned potential PET-MAD proposed the forms. Each defect is in its lowest held charge, and a group such as OH is whole unless a note says otherwise. A layer's band edges are calculated apart, in the same functional on a k-mesh, and lined up by the potential at its inner atoms. They are the bulk material's, and lack a thin layer's confinement, though a monolayer's are those of the lone sheet. A crystal's have r²SCAN's shift from spin–orbit coupling, which nothing else has, and a glass's lie in the tails of its bands. Against 10 measured activation energies of H₂'s reaction with dangling bonds and of the H's loss, with zero-point terms, HSE06 was 0.35 eV off on average (16% of their size). That missed our marks, but beat predicting no change between like cases. The others' mean misses were: HISS 0.36 eV (17%), r²SCAN 0.39 eV (18%). At the Si and Ge of a channel, its barriers counted from H₂ in the gas were on average 0.33 eV too low (21%), and its energies to free an H atom 0.48 eV too high (18%). Some of the measured barriers count from H₂ dissolved in the oxide, which could move that first error by 0.1 eV (6%) either way. Those are all in Si, SiGe, SiC or SiO₂, and no other material's, passivant's or step's energy was checked. r²SCAN's anharmonic X–H stretches were on average 2.6% from 12 measured ones, some of them on free surfaces. That failed our check, as it did no better between like cases than predicting no change. Against 10 measured levels of dangling bonds at Si and SiC under SiO₂, HSE06 was 0.58 eV off on average (28% of the gap). That failed our check, as it did no better between like cases than predicting no change. On Si its +1/0 levels were on average 0.31 eV too low (28%), and its 0/−1 levels 0.13 eV too high (12%). On SiC those of a C adatom over a second-layer C, which may not be the measured centre, were 2.01 eV too high (62%). On the hollow site, which was tried afterwards, its +1/0 level was 0.43 eV too low (13%), and its 0/−1 level 0.92 eV too high (28%). Against 46 measured levels of main-group defects in bulk crystals, placed in the middle of such stacks' channels, HSE06 gave a value for 43, and was 0.13 eV off on average (7% of the gap). That missed our marks, but beat predicting no change between like cases. Against 24 measured levels of transition metals placed likewise, HSE06 was 0.18 eV off on average (13% of the gap). That passed our check. Against 9 measured levels in insulators, which are less surely assigned, HSE06 gave a value for 7, and was 0.54 eV off on average (8% of the insulator's calculated gap), mostly too low. That missed our marks, but beat predicting no change between like cases. Against 36 measured valence offsets at insulators, HSE06 was 0.73 eV off on average (36% of their size), mostly too low. That missed our marks, but beat predicting no change between like cases. HSE06's isotropic hyperfine couplings were a median of 22% from 9 measured ones. That missed our marks, but beat predicting no change between like cases. For Si₃N₄ on the polar faces of Al₀.₂₅Ga₀.₇₅N, the HSE06 barrier for holes from Al₀.₂₅Ga₀.₇₅N into amorphous Si₃N₄, at its (0001) face, is 0.83 eV (19% of the latter layer's calculated gap) under one laboratory's measurement. For Si₃N₄ on the polar faces of Al₀.₂₅Ga₀.₇₅N, the HSE06 barrier for electrons from Al₀.₂₅Ga₀.₇₅N into amorphous Si₃N₄, at its (0001) face, is 0.70 eV (94%) over one laboratory's measurement. At the nitride's K centre (a dangling bond on Si with three N behind it), HSE06 had the neutral's spin on that Si, as measured, at 6 of 6 sites, and the measured negative U at 2 of 6 sites (with no value at 1). The mean of its two levels was 1.22 eV too low (27% of the gap). This is no independent check. "]}, {"quantity": "the level +2/0 with the passivant, in eV over the valence edge of Al₀.₂₅Ga₀.₇₅N", "methods_and_checks": ["Plane-wave PAW DFT, with waves that fade out about a cutoff of 510 eV and end at 561, the one k-point (¼, ¼, ¼) and 0.01 eV of Gaussian smearing. The meta-GGA r²SCAN and the screened hybrid HSE06 each relaxed all the atoms, at a fixed lattice. The learned potential PET-MAD proposed the forms. Each defect is in its lowest held charge, and a group such as OH is whole unless a note says otherwise. A layer's band edges are calculated apart, in the same functional on a k-mesh, and lined up by the potential at its inner atoms. They are the bulk material's, and lack a thin layer's confinement, though a monolayer's are those of the lone sheet. A crystal's have r²SCAN's shift from spin–orbit coupling, which nothing else has, and a glass's lie in the tails of its bands. Against 10 measured activation energies of H₂'s reaction with dangling bonds and of the H's loss, with zero-point terms, HSE06 was 0.35 eV off on average (16% of their size). That missed our marks, but beat predicting no change between like cases. The others' mean misses were: HISS 0.36 eV (17%), r²SCAN 0.39 eV (18%). At the Si and Ge of a channel, its barriers counted from H₂ in the gas were on average 0.33 eV too low (21%), and its energies to free an H atom 0.48 eV too high (18%). Some of the measured barriers count from H₂ dissolved in the oxide, which could move that first error by 0.1 eV (6%) either way. Those are all in Si, SiGe, SiC or SiO₂, and no other material's, passivant's or step's energy was checked. r²SCAN's anharmonic X–H stretches were on average 2.6% from 12 measured ones, some of them on free surfaces. That failed our check, as it did no better between like cases than predicting no change. Against 10 measured levels of dangling bonds at Si and SiC under SiO₂, HSE06 was 0.58 eV off on average (28% of the gap). That failed our check, as it did no better between like cases than predicting no change. On Si its +1/0 levels were on average 0.31 eV too low (28%), and its 0/−1 levels 0.13 eV too high (12%). On SiC those of a C adatom over a second-layer C, which may not be the measured centre, were 2.01 eV too high (62%). On the hollow site, which was tried afterwards, its +1/0 level was 0.43 eV too low (13%), and its 0/−1 level 0.92 eV too high (28%). Against 46 measured levels of main-group defects in bulk crystals, placed in the middle of such stacks' channels, HSE06 gave a value for 43, and was 0.13 eV off on average (7% of the gap). That missed our marks, but beat predicting no change between like cases. Against 24 measured levels of transition metals placed likewise, HSE06 was 0.18 eV off on average (13% of the gap). That passed our check. Against 9 measured levels in insulators, which are less surely assigned, HSE06 gave a value for 7, and was 0.54 eV off on average (8% of the insulator's calculated gap), mostly too low. That missed our marks, but beat predicting no change between like cases. Against 36 measured valence offsets at insulators, HSE06 was 0.73 eV off on average (36% of their size), mostly too low. That missed our marks, but beat predicting no change between like cases. HSE06's isotropic hyperfine couplings were a median of 22% from 9 measured ones. That missed our marks, but beat predicting no change between like cases. For Si₃N₄ on the polar faces of Al₀.₂₅Ga₀.₇₅N, the HSE06 barrier for holes from Al₀.₂₅Ga₀.₇₅N into amorphous Si₃N₄, at its (0001) face, is 0.83 eV (19% of the latter layer's calculated gap) under one laboratory's measurement. For Si₃N₄ on the polar faces of Al₀.₂₅Ga₀.₇₅N, the HSE06 barrier for electrons from Al₀.₂₅Ga₀.₇₅N into amorphous Si₃N₄, at its (0001) face, is 0.70 eV (94%) over one laboratory's measurement. At the nitride's K centre (a dangling bond on Si with three N behind it), HSE06 had the neutral's spin on that Si, as measured, at 6 of 6 sites, and the measured negative U at 2 of 6 sites (with no value at 1). The mean of its two levels was 1.22 eV too low (27% of the gap). This is no independent check. "], "members": [{"member": "F", "HSE06": 2.66, "HISS": 3.16, "TASK": 2.39, "r²SCAN": 2.07}, {"member": "H", "note": "In HSE06's charge +2 the passivant is beyond a covalent bond's length from every atom of the stack.", "HSE06": 2.23, "HISS": 2.72, "TASK": 1.8, "r²SCAN": 1.63}], "agreement": {"margin": 0.05, "HISS against HSE06": {"on_each_member's_sign": {"agree": 2, "disagree": 0}, "on_each_pair's_order": {"agree": 1, "disagree": 0}, "mean_difference": 0.495, "mean_absolute_difference_as_percent_of_the_mean_size": 20.2, "mean_absolute_difference_in_changes_between_members_as_percent_of_their_mean_size": 2.3}, "TASK against HSE06": {"on_each_member's_sign": {"agree": 2, "disagree": 0}, "on_each_pair's_order": {"agree": 1, "disagree": 0}, "mean_difference": -0.35, "mean_absolute_difference_as_percent_of_the_mean_size": 14.3, "mean_absolute_difference_in_changes_between_members_as_percent_of_their_mean_size": 37.2}, "r²SCAN against HSE06": {"on_each_member's_sign": {"agree": 2, "disagree": 0}, "on_each_pair's_order": {"agree": 1, "disagree": 0}, "mean_difference": -0.595, "mean_absolute_difference_as_percent_of_the_mean_size": 24.3, "mean_absolute_difference_in_changes_between_members_as_percent_of_their_mean_size": 2.3}}}]}